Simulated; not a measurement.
{"material": "amorphous SiO₂/largely crystalline HfO₂ with an oxide layer of 75% Zr and 25% Hg", "family": "dipole layers between amorphous silica and largely crystalline hafnia", "design": {"dopant": "Zr", "codopant": "Hg", "share": 25}, "added_cations_1e14_per_cm2": {"Hg": 1.81, "Zr": 5.44}, "method": "Learned potentials made this structure. NEP89 quenched the two films, and PET-MAD relaxed them, and then, with every mass set to 25 u, melted the middle of the stack at 5000 K, held it at 3200 K for 4.5 ps, cooled it to 1400 K in 9 ps and then to 100 K, and relaxed it. r²SCAN at 500 eV (PAW, Γ point, dipole correction) then relaxed it for up to 12 steps, towards 0.12 eV/Å. Atoms tagged 0 stayed where the potentials put them, and those tagged 2 moved as one body. The undoped stacks' and crystalline oxides' values were calculated beforehand in the DFT code, with the same PAW files. A threshold shift is the vacuum step of a blank, which is the same stack with a layer of HfO₂, less this stack's.", "check_against_measurements": "This method missed its check: for six elements, differences between mean shifts were 0.32 V off, where 0.25 was allowed and predicting no change gives 0.44. That supports a large change's direction, and not its size. The other quantities are unchecked. No measured shift was compared for Hg. No measured shift was compared for Zr.", "limits": "There is no silicon channel, gate metal or fixed charge, and the layer was put at the interface by hand. The potentials have no explicit long-range electrostatics. PET-MAD's energies favour large dipoles more than r²SCAN's do, so it probably exaggerates differences between layers. The slab's free faces can set its gap. The melt's height is fixed by an assumed volume for each oxide, which the added thickness mostly repeats.", "note": "This is one small glass. Its step scatters from glass to glass by 0.6 to 1.2 V, depending on the layer, so only the mean of many is a prediction. A state's shares are as the DFT code divides it among the atoms, and another division would give other shares.", "zero_of_the_shifts": "The blank only adds HfO₂ to HfO₂, which should shift nothing, yet its vacuum step lies 0.26 ± 0.05 V from that of the stack with no layer, for an unknown cause. So the zero of these shifts is unsure by about that much, and those from the blank were mostly more negative than the measured ones.", "threshold_shift_of_all_cells_V": {"mean": -0.465, "standard_error": 0.078, "cells": 104, "mean_from_the_stack_with_no_layer": -0.166}, "r2SCAN": {"vacuum_step_hafnia_less_silica_eV": 0.752, "slab_gap_eV": 1.054, "highest_filled_state_shares": {"Si": 0.0, "O": 0.96, "Hf": 0.04, "Hg": 0.0, "Zr": 0.0}, "lowest_empty_state_shares": {"Si": 0.04, "O": 0.47, "Hf": 0.01, "Hg": 0.44, "Zr": 0.05}, "threshold_shift_V": -2.28, "largest_force_left_eV_per_angstrom": 0.327, "dopants": {"Hg": {"effective_coordination_number": 2.17, "oxygen_bond_angstrom": 2.073, "share_of_its_oxygens_on_Si": 0.6, "share_of_its_oxygens_on_Hf": 0.4}, "Zr": {"effective_coordination_number": 5.23, "oxygen_bond_angstrom": 2.096, "share_of_its_oxygens_on_Si": 0.32, "share_of_its_oxygens_on_Hf": 0.75}}, "Si_O_Si_bridges": 40, "oxygens_on_one_Si": 16, "O_O_bonds": 0}, "structure_from_the_learned_potentials": {"cell_angstrom": [10.5, 10.5, 29.0], "elements": "Si O O O O O O O O O Si O Si O O Si Si Si O O O O Si O O O O O Si O O Si O O O Si Si O O O O O O O O Si O Si O O Si Si Si O Si Si Si Si O O Si O O Si O O O Si O O Si O O O Hf Hf Hf O O Hf Hf O O O O Hf O O O Hf O O Hf O O O Hf O O Hf Hf Hf O Hf O O O O Hf O Hf O O O Hf Hf O O O O Hf O Hf O Hf O O O O Hf O O O O O O O Hf O O O O Hf Hf O O O Hg O O Zr Zr O O O Zr O Zr O O Zr O Hg O O Zr", "tags": "1011111110001011000010010010010011111100010010001011111110001100110001112112111111112222111212121212212112212222211121222121221212221121112112221111111111111111111111", "positions_angstrom": [[2.578, 4.693, 14.345], [1.604, 3.578, 8.551], [9.049, 1.599, 9.539], [2.469, 3.346, 10.969], [2.18, 4.15, 17.768], [8.05, 9.771, 9.81], [7.104, 1.063, 11.737], [4.083, 6.298, 10.717], [5.494, 9.821, 10.51], [5.848, 6.997, 8.913], [1.526, 3.075, 7.018], [8.261, 9.441, 5.286], [10.097, 1.895, 10.705], [1.726, 1.472, 6.952], [0.298, 8.591, 14.915], [0.819, 6.967, 11.018], [8.939, 3.014, 5.932], [4.393, 4.19, 6.96], [9.164, 0.213, 7.409], [5.529, 4.785, 5.901], [3.591, 3.878, 15.348], [5.599, 0.946, 6.115], [9.341, 0.075, 5.792], [8.312, 8.515, 14.522], [7.541, 5.536, 7.471], [2.897, 3.779, 6.354], [2.593, 1.0, 18.45], [0.413, 10.182, 5.53], [8.28, 0.438, 8.73], [0.769, 8.047, 9.812], [4.138, 5.215, 8.192], [7.196, 8.347, 5.918], [10.384, 3.486, 10.579], [7.324, 9.004, 12.111], [3.769, 1.272, 10.266], [9.516, 7.6, 15.012], [2.055, 8.592, 9.011], [1.424, 3.795, 13.67], [1.435, 9.415, 7.77], [3.192, 10.084, 5.882], [8.231, 4.339, 5.229], [9.719, 1.507, 12.25], [5.116, 2.912, 7.655], [6.744, 0.899, 8.445], [8.14, 6.576, 9.858], [7.1, 5.345, 5.911], [7.702, 2.66, 6.956], [7.386, 6.855, 8.414], [1.044, 1.199, 10.33], [7.171, 6.848, 5.231], [1.308, 4.034, 10.069], [4.312, 6.516, 9.12], [2.423, 1.719, 11.061], [8.47, 4.667, 11.953], [4.228, 10.323, 9.704], [8.414, 6.21, 11.452], [7.0, 10.107, 11.036], [1.708, 10.411, 6.514], [7.702, 8.119, 7.448], [9.097, 1.572, 5.141], [2.062, 5.63, 17.002], [7.026, 1.854, 15.808], [4.488, 10.1, 8.111], [6.295, 1.896, 7.253], [9.884, 6.902, 11.748], [2.21, 1.288, 12.623], [5.653, 8.899, 5.936], [4.717, 10.113, 6.502], [10.487, 3.394, 6.443], [1.272, 5.613, 10.262], [3.556, 6.752, 12.201], [2.919, 9.447, 10.081], [4.703, 5.981, 23.859], [0.828, 5.965, 20.18], [6.924, 4.142, 19.253], [6.142, 9.484, 22.332], [8.964, 5.699, 17.098], [3.99, 9.777, 16.969], [8.952, 7.786, 19.34], [7.37, 0.838, 19.564], [5.408, 6.767, 16.813], [5.625, 0.651, 18.347], [6.33, 2.517, 20.246], [6.002, 5.673, 15.143], [2.261, 5.983, 23.808], [0.891, 2.483, 22.327], [9.954, 9.483, 23.859], [5.027, 0.734, 22.041], [4.572, 1.75, 16.181], [2.79, 2.264, 16.859], [1.122, 9.405, 20.219], [10.276, 7.733, 22.044], [6.987, 7.66, 19.619], [5.028, 7.732, 22.046], [0.71, 6.27, 17.728], [10.277, 4.234, 22.043], [0.343, 7.781, 19.315], [2.261, 2.483, 23.8], [5.575, 4.257, 17.711], [8.807, 4.232, 23.436], [6.144, 2.483, 22.337], [0.361, 4.296, 19.139], [9.954, 5.982, 23.859], [5.911, 0.035, 16.243], [6.297, 5.894, 20.213], [5.027, 4.232, 22.045], [2.303, 0.731, 21.845], [2.023, 7.35, 12.051], [0.892, 5.984, 22.333], [2.261, 9.487, 23.806], [3.555, 4.23, 23.433], [7.512, 2.486, 23.815], [7.555, 4.228, 21.852], [1.582, 1.635, 15.495], [8.908, 2.465, 16.5], [7.853, 4.817, 13.88], [7.555, 0.738, 21.852], [8.89, 4.906, 19.069], [7.554, 7.733, 21.851], [4.702, 9.482, 23.856], [3.555, 0.731, 23.431], [10.173, 3.944, 17.16], [6.141, 5.982, 22.335], [7.939, 2.468, 18.335], [3.556, 7.731, 23.434], [7.512, 9.486, 23.806], [7.699, 10.141, 17.209], [2.305, 4.234, 21.846], [0.624, 9.238, 17.797], [8.806, 7.732, 23.435], [9.955, 2.481, 23.856], [10.276, 0.732, 22.041], [7.816, 4.291, 16.176], [9.184, 0.17, 19.618], [4.702, 2.48, 23.859], [0.609, 2.53, 19.994], [6.309, 9.561, 20.204], [0.572, 0.603, 19.203], [7.512, 5.984, 23.808], [7.155, 6.459, 17.804], [5.236, 8.076, 18.519], [2.304, 7.732, 21.85], [0.892, 9.483, 22.331], [8.808, 0.732, 23.435], [9.254, 7.678, 16.657], [4.549, 7.847, 12.859], [3.136, 7.479, 8.518], [2.307, 8.762, 15.902], [10.23, 1.139, 17.411], [9.158, 3.136, 14.316], [9.56, 9.847, 16.516], [7.672, 1.502, 13.61], [3.42, 5.496, 13.226], [6.344, 10.453, 14.226], [9.343, 5.999, 14.837], [6.441, 8.273, 13.688], [3.374, 6.564, 17.163], [5.704, 3.548, 15.797], [1.753, 5.647, 15.405], [9.364, 0.816, 15.003], [0.504, 2.083, 13.855], [6.545, 3.268, 13.774], [3.031, 9.884, 13.618], [5.757, 8.4, 15.726], [7.359, 6.587, 12.716], [4.27, 9.921, 18.872]]}, "structure_after_r2SCAN": {"cell_angstrom": [10.5, 10.5, 29.0], "elements": "Si O O O O O O O O O Si O Si O O Si Si Si O O O O Si O O O O O Si O O Si O O O Si Si O O O O O O O O Si O Si O O Si Si Si O Si Si Si Si O O Si O O Si O O O Si O O Si O O O Hf Hf Hf O O Hf Hf O O O O Hf O O O Hf O O Hf O O O Hf O O Hf Hf Hf O Hf O O O O Hf O Hf O O O Hf Hf O O O O Hf O Hf O Hf O O O O Hf O O O O O O O Hf O O O O Hf Hf O O O Hg O O Zr Zr O O O Zr O Zr O O Zr O Hg O O Zr", "tags": "1011111110001011000010010010010011111100010010001011111110001100110001112112111111112222111212121212212112212222211121222121221212221121112112221111111111111111111111", "positions_angstrom": [[2.768, 4.458, 14.207], [1.604, 3.578, 8.551], [9.122, 1.53, 9.555], [2.573, 3.28, 10.94], [2.383, 3.906, 17.571], [8.046, 9.698, 9.723], [7.237, 0.877, 11.704], [4.118, 6.338, 10.702], [5.486, 9.751, 10.538], [5.848, 6.997, 8.913], [1.526, 3.075, 7.018], [8.261, 9.441, 5.286], [10.223, 1.756, 10.682], [1.726, 1.472, 6.952], [0.756, 8.365, 14.631], [0.842, 6.917, 10.995], [8.939, 3.014, 5.932], [4.393, 4.19, 6.96], [9.164, 0.213, 7.409], [5.529, 4.785, 5.901], [3.84, 3.671, 15.144], [5.599, 0.946, 6.115], [9.341, 0.075, 5.792], [8.697, 8.396, 14.237], [7.541, 5.536, 7.471], [2.897, 3.779, 6.354], [2.817, 0.757, 18.259], [0.413, 10.182, 5.53], [8.28, 0.438, 8.73], [0.823, 8.008, 9.805], [4.138, 5.215, 8.192], [7.196, 8.347, 5.918], [10.498, 3.347, 10.645], [7.29, 8.723, 11.937], [3.912, 1.297, 10.123], [9.895, 7.477, 14.794], [2.079, 8.598, 8.998], [1.661, 3.492, 13.543], [1.435, 9.415, 7.77], [3.192, 10.084, 5.882], [8.231, 4.339, 5.229], [9.907, 1.232, 12.189], [5.116, 2.912, 7.655], [6.744, 0.899, 8.445], [8.175, 6.536, 9.816], [7.1, 5.345, 5.911], [7.702, 2.66, 6.956], [7.386, 6.855, 8.414], [1.192, 1.128, 10.26], [7.171, 6.848, 5.231], [1.365, 3.969, 10.091], [4.324, 6.521, 9.098], [2.577, 1.66, 10.955], [8.628, 4.57, 11.82], [4.289, 10.301, 9.671], [8.48, 6.112, 11.377], [7.043, 9.952, 10.996], [1.708, 10.411, 6.514], [7.702, 8.119, 7.448], [9.097, 1.572, 5.141], [2.28, 5.404, 16.838], [7.24, 1.66, 15.668], [4.488, 10.1, 8.111], [6.295, 1.896, 7.253], [9.91, 6.874, 11.706], [2.519, 1.022, 12.486], [5.653, 8.899, 5.936], [4.717, 10.113, 6.502], [10.487, 3.394, 6.443], [1.304, 5.547, 10.283], [3.553, 6.68, 12.181], [2.947, 9.463, 10.08], [4.939, 5.78, 23.589], [1.091, 5.763, 19.943], [7.179, 3.951, 19.159], [6.378, 9.283, 22.062], [9.216, 5.591, 16.938], [4.074, 9.563, 16.686], [9.219, 7.542, 19.062], [7.561, 0.609, 19.335], [5.621, 6.506, 16.698], [5.724, 0.426, 18.159], [6.514, 2.285, 19.986], [6.236, 5.527, 14.948], [2.498, 5.782, 23.538], [1.128, 2.282, 22.057], [10.19, 9.282, 23.588], [5.263, 0.533, 21.771], [4.793, 1.58, 16.039], [2.995, 2.018, 16.703], [1.425, 9.21, 19.978], [10.512, 7.532, 21.774], [7.246, 7.488, 19.397], [5.264, 7.531, 21.775], [0.946, 6.102, 17.53], [10.514, 4.033, 21.773], [0.607, 7.573, 19.151], [2.498, 2.282, 23.53], [5.851, 4.2, 17.51], [9.044, 4.03, 23.166], [6.381, 2.282, 22.067], [0.579, 4.1, 18.975], [10.19, 5.781, 23.588], [6.066, -0.147, 16.104], [6.522, 5.732, 19.941], [5.263, 4.031, 21.774], [2.539, 0.53, 21.575], [2.034, 7.286, 12.048], [1.129, 5.783, 22.062], [2.498, 9.286, 23.535], [3.791, 4.029, 23.163], [7.748, 2.284, 23.544], [7.791, 4.027, 21.582], [1.885, 1.269, 15.296], [9.135, 2.337, 16.404], [8.057, 4.668, 13.8], [7.791, 0.537, 21.582], [9.107, 4.718, 18.881], [7.79, 7.532, 21.581], [4.938, 9.281, 23.586], [3.792, 0.53, 23.16], [10.399, 3.808, 16.978], [6.378, 5.78, 22.064], [8.157, 2.288, 18.162], [3.792, 7.53, 23.164], [7.748, 9.285, 23.535], [7.821, 9.948, 17.128], [2.541, 4.033, 21.576], [0.835, 9.083, 17.624], [9.043, 7.531, 23.165], [10.192, 2.28, 23.586], [10.512, 0.531, 21.77], [8.066, 4.164, 15.978], [9.392, -0.088, 19.271], [4.939, 2.279, 23.589], [0.839, 2.331, 19.791], [6.513, 9.361, 19.944], [0.812, 0.421, 19.073], [7.748, 5.783, 23.537], [7.433, 6.394, 17.562], [5.391, 7.888, 18.312], [2.541, 7.531, 21.58], [1.128, 9.282, 22.061], [9.044, 0.531, 23.165], [9.574, 7.578, 16.406], [4.422, 7.885, 12.935], [3.166, 7.503, 8.499], [2.439, 8.809, 15.739], [10.508, 1.037, 17.257], [9.395, 2.935, 14.184], [9.701, 9.718, 16.542], [7.873, 1.328, 13.559], [3.536, 5.362, 13.093], [6.556, 10.228, 14.106], [9.606, 5.884, 14.629], [6.772, 8.074, 13.72], [3.608, 6.288, 16.985], [5.93, 3.373, 15.662], [1.937, 5.398, 15.247], [9.578, 0.612, 14.93], [0.644, 1.831, 13.821], [6.788, 3.093, 13.653], [3.46, 9.707, 12.75], [6.009, 8.213, 15.632], [7.425, 6.395, 12.65], [4.431, 9.669, 18.72]]}, "run_times": ["melt and quench of 2 cells with the learned potential PET-MAD, 64 runs (166 atoms): 2,075 to 6,027 s each on 4 vCPUs (AMD EPYC, Intel Xeon).", "r²SCAN relaxation, 120 runs (166 atoms): 161 to 1,134 s each on 16 vCPUs (AMD EPYC, Intel Xeon).", "HSE06 single point, 3 runs (166 atoms): 475 to 554 s each on 16 vCPUs (AMD EPYC)."]}